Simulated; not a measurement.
{"series": "The ions of HfOIₙ, in the gas", "what_changes": "the number of I ligands, n", "about": "These values are gathered from the members' own records, and the series may have further members that aren't given here. A pair of members is compared in the methods that have both. The methods disagree on it if two put it in opposite orders, each by more than any stated margin, and it's otherwise too close to tell if one is within that margin. Signs are counted likewise. A percentage is null where the mean size is within the margin. Agreement between methods doesn't show that they're right.", "quantities": [{"quantity": "the vertical ionisation energy, in eV", "methods_and_checks": ["Single points in PySCF, in a triple-zeta basis with diffuse functions (quadruple zeta for CCSD(T)), on ωB97X-D3(BJ) structures, with a shared spin–orbit shift and, unless the value is vertical, zero-point energy. A member may never have been made. The check that follows covers only the members that are marked as within it. On 24 measured vertical ionisation energies of transition metals' compounds (d⁰ and d¹⁰ halides and oxides, metallocenes and two carbonyls), ωB97M-V is off by a mean of 0.22 eV (2.3%), which passes the limit of 5% that was set beforehand, as do its trends."], "members": [{"member": "HfO", "ωB97M-V": 8.03, "PBE0-D3(BJ)": 7.78, "r²SCAN-D4": 7.63, "B2GP-PLYP-D3(BJ)": 7.77, "CCSD(T)": 7.86}, {"member": "HfOI", "ωB97M-V": 7.53, "PBE0-D3(BJ)": 7.56, "r²SCAN-D4": 7.56, "B2GP-PLYP-D3(BJ)": 7.45, "CCSD(T)": 7.43}, {"member": "HfOI2", "ωB97M-V": 10.02, "PBE0-D3(BJ)": 9.6, "r²SCAN-D4": 9.4, "B2GP-PLYP-D3(BJ)": 9.86, "CCSD(T)": 9.94}], "agreement": {"margin": 0.05, "all methods": {"on_each_member's_sign": {"agree": 3, "disagree": 0}, "on_each_pair's_order": {"agree": 3, "disagree": 0}}, "PBE0-D3(BJ) against ωB97M-V": {"on_each_member's_sign": {"agree": 3, "disagree": 0}, "on_each_pair's_order": {"agree": 3, "disagree": 0}, "mean_difference": -0.213, "mean_absolute_difference_as_percent_of_the_mean_size": 2.7, "mean_absolute_difference_in_changes_between_members_as_percent_of_their_mean_size": 18.1}, "r²SCAN-D4 against ωB97M-V": {"on_each_member's_sign": {"agree": 3, "disagree": 0}, "on_each_pair's_order": {"agree": 3, "disagree": 0}, "mean_difference": -0.33, "mean_absolute_difference_as_percent_of_the_mean_size": 4.1, "mean_absolute_difference_in_changes_between_members_as_percent_of_their_mean_size": 26.1}, "B2GP-PLYP-D3(BJ) against ωB97M-V": {"on_each_member's_sign": {"agree": 3, "disagree": 0}, "on_each_pair's_order": {"agree": 3, "disagree": 0}, "mean_difference": -0.167, "mean_absolute_difference_as_percent_of_the_mean_size": 2.0, "mean_absolute_difference_in_changes_between_members_as_percent_of_their_mean_size": 7.2}, "CCSD(T) against ωB97M-V": {"on_each_member's_sign": {"agree": 3, "disagree": 0}, "on_each_pair's_order": {"agree": 3, "disagree": 0}, "mean_difference": -0.117, "mean_absolute_difference_as_percent_of_the_mean_size": 1.4, "mean_absolute_difference_in_changes_between_members_as_percent_of_their_mean_size": 3.6}}}, {"quantity": "the adiabatic ionisation energy, in eV", "methods_and_checks": ["Single points in PySCF, in a triple-zeta basis with diffuse functions (quadruple zeta for CCSD(T)), on ωB97X-D3(BJ) structures, with a shared spin–orbit shift and, unless the value is vertical, zero-point energy. A member may never have been made. Each ion has the lowest form that any start reached. Other isomers weren't searched for, and may lie lower. The check that follows covers only the members that are marked as within it. On 23 measured adiabatic ionisation energies of transition metals' compounds (small oxides, carbonyls, Cp compounds and three monofluorides), ωB97M-V is off by a mean of 0.22 eV (2.9%), which passes the limit of 5% that was set beforehand, as do its trends."], "members": [{"member": "HfO", "note": "It's within the check.", "ωB97M-V": 7.98, "PBE0-D3(BJ)": 7.73, "r²SCAN-D4": 7.59, "B2GP-PLYP-D3(BJ)": 7.77, "CCSD(T)": 7.86}, {"member": "HfOI", "ωB97M-V": 7.46, "PBE0-D3(BJ)": 7.48, "r²SCAN-D4": 7.49, "B2GP-PLYP-D3(BJ)": 7.42, "CCSD(T)": 7.42}, {"member": "HfOI2", "ωB97M-V": 9.42, "PBE0-D3(BJ)": 9.22, "r²SCAN-D4": 9.21, "B2GP-PLYP-D3(BJ)": 9.28, "CCSD(T)": 9.43}], "agreement": {"margin": 0.05, "all methods": {"on_each_member's_sign": {"agree": 3, "disagree": 0}, "on_each_pair's_order": {"agree": 3, "disagree": 0}}, "PBE0-D3(BJ) against ωB97M-V": {"on_each_member's_sign": {"agree": 3, "disagree": 0}, "on_each_pair's_order": {"agree": 3, "disagree": 0}, "mean_difference": -0.143, "mean_absolute_difference_as_percent_of_the_mean_size": 1.9, "mean_absolute_difference_in_changes_between_members_as_percent_of_their_mean_size": 13.8}, "r²SCAN-D4 against ωB97M-V": {"on_each_member's_sign": {"agree": 3, "disagree": 0}, "on_each_pair's_order": {"agree": 3, "disagree": 0}, "mean_difference": -0.19, "mean_absolute_difference_as_percent_of_the_mean_size": 2.5, "mean_absolute_difference_in_changes_between_members_as_percent_of_their_mean_size": 21.4}, "B2GP-PLYP-D3(BJ) against ωB97M-V": {"on_each_member's_sign": {"agree": 3, "disagree": 0}, "on_each_pair's_order": {"agree": 3, "disagree": 0}, "mean_difference": -0.13, "mean_absolute_difference_as_percent_of_the_mean_size": 1.6, "mean_absolute_difference_in_changes_between_members_as_percent_of_their_mean_size": 8.7}, "CCSD(T) against ωB97M-V": {"on_each_member's_sign": {"agree": 3, "disagree": 0}, "on_each_pair's_order": {"agree": 3, "disagree": 0}, "mean_difference": -0.05, "mean_absolute_difference_as_percent_of_the_mean_size": 0.7, "mean_absolute_difference_in_changes_between_members_as_percent_of_their_mean_size": 6.6}}}, {"quantity": "the adiabatic electron affinity, in eV", "methods_and_checks": ["Single points in PySCF, in a triple-zeta basis with diffuse functions (quadruple zeta for CCSD(T)), on ωB97X-D3(BJ) structures, with a shared spin–orbit shift and, unless the value is vertical, zero-point energy. A member may never have been made. Each ion has the lowest form that any start reached. Other isomers weren't searched for, and may lie lower. The check that follows covers only the members that are marked as within it. On 36 measured adiabatic electron affinities of transition metals' compounds (mostly oxides and carbonyls, with only two halides), ωB97M-V is off by a mean of 0.20 eV (9.8%), which passes the limit of 12% that was set beforehand, as do its trends."], "members": [{"member": "HfO", "note": "It's within the check. The spin–orbit shift, which is only rough for a transition metal's ions, is 0.19 eV for this value.", "ωB97M-V": 0.52, "PBE0-D3(BJ)": 0.7, "r²SCAN-D4": 0.99, "B2GP-PLYP-D3(BJ)": 0.46, "CCSD(T)": 0.58}, {"member": "HfOI", "ωB97M-V": 2.07, "PBE0-D3(BJ)": 1.85, "r²SCAN-D4": 1.7, "B2GP-PLYP-D3(BJ)": 1.96, "CCSD(T)": 2.2}, {"member": "HfOI2", "ωB97M-V": 2.26, "PBE0-D3(BJ)": 2.31, "r²SCAN-D4": 2.39, "B2GP-PLYP-D3(BJ)": 2.23, "CCSD(T)": 2.29}], "agreement": {"margin": 0.05, "all methods": {"on_each_member's_sign": {"agree": 3, "disagree": 0}, "on_each_pair's_order": {"agree": 3, "disagree": 0}}, "PBE0-D3(BJ) against ωB97M-V": {"on_each_member's_sign": {"agree": 3, "disagree": 0}, "on_each_pair's_order": {"agree": 3, "disagree": 0}, "mean_difference": 0.00333, "mean_absolute_difference_as_percent_of_the_mean_size": 9.3, "mean_absolute_difference_in_changes_between_members_as_percent_of_their_mean_size": 23.0}, "r²SCAN-D4 against ωB97M-V": {"on_each_member's_sign": {"agree": 3, "disagree": 0}, "on_each_pair's_order": {"agree": 3, "disagree": 0}, "mean_difference": 0.0767, "mean_absolute_difference_as_percent_of_the_mean_size": 20.0, "mean_absolute_difference_in_changes_between_members_as_percent_of_their_mean_size": 48.3}, "B2GP-PLYP-D3(BJ) against ωB97M-V": {"on_each_member's_sign": {"agree": 3, "disagree": 0}, "on_each_pair's_order": {"agree": 3, "disagree": 0}, "mean_difference": -0.0667, "mean_absolute_difference_as_percent_of_the_mean_size": 4.1, "mean_absolute_difference_in_changes_between_members_as_percent_of_their_mean_size": 4.6}, "CCSD(T) against ωB97M-V": {"on_each_member's_sign": {"agree": 3, "disagree": 0}, "on_each_pair's_order": {"agree": 3, "disagree": 0}, "mean_difference": 0.0733, "mean_absolute_difference_as_percent_of_the_mean_size": 4.5, "mean_absolute_difference_in_changes_between_members_as_percent_of_their_mean_size": 5.7}}}, {"quantity": "the peak of the total cross section for ionisation by electrons, in Å²", "methods_and_checks": ["The binary-encounter-Bethe (BEB) model, on PySCF's Hartree–Fock orbitals with its threshold moved to DFT's ionisation energy, or on G₀W₀'s levels from ωB97X-D3(BJ). Both have core potentials beyond Ne. On 1 measured peak cross section of a transition metal's compound, BEB on Hartree–Fock's levels is off by 0.30 Å² (2.0%), but that is too few to judge."], "members": [{"member": "HfO", "BEB on Hartree–Fock's levels": 6.5, "BEB on G₀W₀'s levels": 7.23}, {"member": "HfOI", "BEB on Hartree–Fock's levels": 11.0, "BEB on G₀W₀'s levels": 12.2}, {"member": "HfOI2", "BEB on Hartree–Fock's levels": 14.9, "BEB on G₀W₀'s levels": 16.4}], "agreement": {"BEB on G₀W₀'s levels against BEB on Hartree–Fock's levels": {"on_each_member's_sign": {"agree": 3, "disagree": 0}, "on_each_pair's_order": {"agree": 3, "disagree": 0}, "mean_difference": 1.14, "mean_absolute_difference_as_percent_of_the_mean_size": 10.6, "mean_absolute_difference_in_changes_between_members_as_percent_of_their_mean_size": 9.2}}}, {"quantity": "the mean static electronic polarisability, in Å³", "methods_and_checks": ["ωB97M-V without its VV10 term, in PySCF, with all electrons in x2c-TZVPPall and diffuse functions. The polarisability is the electronic part alone, from the dipole in small static fields. The check that follows covers only the members that are marked as within it. On 16 measured polarisabilities (of hydrides, halides, three metallocenes and OsO4), ωB97M-V is off by a mean of 0.31 Å³ (3.6%), which passes the limit of 6% that was set beforehand, as do its trends."], "members": [{"member": "HfO", "ωB97M-V": 12.0}, {"member": "HfOI", "ωB97M-V": 15.6}, {"member": "HfOI2", "ωB97M-V": 16.5}]}]}